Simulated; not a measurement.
{"material": "amorphous SiO₂/largely crystalline HfO₂ with an oxide layer of 75% Tc and 25% Nb", "family": "dipole layers between amorphous silica and largely crystalline hafnia", "design": {"dopant": "Nb", "codopant": "Tc", "share": 75}, "added_cations_1e14_per_cm2": {"Nb": 1.81, "Tc": 5.44}, "method": "Learned potentials made this structure. NEP89 quenched the two films, and PET-MAD relaxed them, and then, with every mass set to 25 u, melted the middle of the stack at 5000 K, held it at 3200 K for 4.5 ps, cooled it to 1400 K in 9 ps and then to 100 K, and relaxed it. r²SCAN at 500 eV (PAW, Γ point, dipole correction) then relaxed it for up to 12 steps, towards 0.12 eV/Å. Atoms tagged 0 stayed where the potentials put them, and those tagged 2 moved as one body. The undoped stacks' and crystalline oxides' values were calculated beforehand in the DFT code, with the same PAW files. A threshold shift is the vacuum step of a blank, which is the same stack with a layer of HfO₂, less this stack's. In trials with Tc alone, no chain of bonds joined the silica to the hafnia in 8 of 11 cells. The shift of such a cell is that of two separate faces with the oxide between them, and not of a bonded gate stack.", "check_against_measurements": "This method missed its check: for six elements, differences between mean shifts were 0.32 V off, where 0.25 was allowed and predicting no change gives 0.44. That supports a large change's direction, and not its size. The other quantities are unchecked. No measured shift was compared for Nb. No measured shift was compared for Tc.", "limits": "There is no silicon channel, gate metal or fixed charge, and the layer was put at the interface by hand. The potentials have no explicit long-range electrostatics. PET-MAD's energies favour large dipoles more than r²SCAN's do, so it probably exaggerates differences between layers. The slab's free faces can set its gap. The melt's height is fixed by an assumed volume for each oxide, which the added thickness mostly repeats.", "note": "This is one small glass. Its step scatters from glass to glass by 0.6 to 1.2 V, depending on the layer, so only the mean of many is a prediction. A state's shares are as the DFT code divides it among the atoms, and another division would give other shares.", "zero_of_the_shifts": "The blank only adds HfO₂ to HfO₂, which should shift nothing, yet its vacuum step lies 0.26 ± 0.05 V from that of the stack with no layer, for an unknown cause. So the zero of these shifts is unsure by about that much, and those from the blank were mostly more negative than the measured ones.", "r2SCAN": {"vacuum_step_hafnia_less_silica_eV": -2.587, "slab_gap_eV": 0.859, "highest_filled_state_shares": {"Si": 0.04, "O": 0.96, "Hf": 0.0, "Tc": 0.0, "Nb": 0.0}, "lowest_empty_state_shares": {"Si": 0.0, "O": 0.5, "Hf": 0.02, "Tc": 0.48, "Nb": 0.0}, "threshold_shift_V": 1.183, "largest_force_left_eV_per_angstrom": 0.393, "dopants": {"Nb": {"effective_coordination_number": 5.87, "oxygen_bond_angstrom": 1.998, "share_of_its_oxygens_on_Si": 0.0, "share_of_its_oxygens_on_Hf": 0.92}, "Tc": {"effective_coordination_number": 3.95, "oxygen_bond_angstrom": 1.722, "share_of_its_oxygens_on_Si": 0.0, "share_of_its_oxygens_on_Hf": 0.38}}, "Si_O_Si_bridges": 48, "oxygens_on_one_Si": 0, "O_O_bonds": 0}, "structure_from_the_learned_potentials": {"cell_angstrom": [10.5, 10.5, 32.0], "elements": "Si O Si O O Si Si O Si O O O O Si O Si O O O O Si O Si O O Si Si Si O O O O Si O O Si O O O Si O O O Si O Si O O O O O O O Si Si O O O O O O O Si Si Si O Si O O Si O O O Hf O O O Hf Hf O Hf O O O O O O O O O O Hf O O O Hf O O O Hf O O O O O Hf O O O Hf O Hf O Hf Hf O Hf O O O O O Hf Hf O Hf Hf O O O Hf O Hf Hf O O Hf O O O Hf O Hf Hf Tc O O O O Tc Tc O Tc O O O O O O O O O Nb O O O O O O O O O O Nb O Tc O Tc", "tags": "0000110001101111111110100001111010101101010011010100110011100000000011001221112122121221222111111121221122212212212212111222111122122112212221111111111111111111111111111111111111", "positions_angstrom": [[4.75, 7.036, 8.795], [2.42, 5.132, 6.049], [0.911, 1.338, 6.314], [9.968, 1.146, 5.545], [8.313, 0.645, 12.134], [7.342, 5.635, 9.461], [4.015, 5.354, 6.426], [6.361, 6.863, 9.005], [9.177, 10.267, 5.978], [10.27, 8.11, 10.05], [5.656, 0.58, 11.973], [8.077, 5.046, 8.147], [1.971, 3.862, 12.641], [4.25, 0.685, 11.17], [6.368, 4.629, 10.299], [0.144, 8.225, 11.647], [3.113, 4.451, 10.392], [9.641, 7.208, 12.452], [4.532, 0.775, 9.563], [2.161, 8.818, 9.407], [1.743, 4.674, 9.552], [4.184, 5.686, 8.035], [2.932, 8.454, 10.785], [8.884, 2.545, 8.259], [4.571, 6.675, 5.638], [6.017, 2.934, 6.401], [1.333, 4.062, 6.642], [7.006, 1.356, 11.545], [1.756, 7.822, 11.761], [0.728, 4.426, 15.528], [3.464, 9.809, 11.478], [9.097, 10.41, 7.618], [0.476, 3.59, 12.003], [2.568, 8.235, 5.657], [3.492, 2.049, 11.59], [8.727, 3.839, 7.286], [0.012, 9.774, 12.118], [7.04, 1.286, 9.905], [7.56, 3.459, 6.197], [8.847, 5.819, 12.056], [10.188, 4.301, 6.649], [6.98, 2.87, 12.105], [1.618, 2.688, 5.808], [0.97, 7.788, 9.01], [1.412, 6.232, 9.217], [9.857, 0.682, 11.649], [4.386, 8.223, 7.734], [0.09, 2.022, 12.203], [6.209, 0.022, 7.653], [9.859, 0.747, 10.032], [0.701, 8.116, 7.475], [10.209, 9.089, 5.457], [0.57, 3.956, 10.413], [3.369, 3.662, 11.799], [6.171, 10.5, 6.023], [0.667, 1.459, 7.913], [8.572, 5.987, 10.457], [4.764, 4.286, 12.393], [4.106, 7.421, 10.265], [5.818, 1.536, 5.562], [7.659, 10.104, 5.447], [1.819, 3.884, 8.164], [4.148, 8.184, 6.112], [5.887, 1.155, 8.763], [1.2, 8.951, 6.171], [4.926, 4.071, 6.009], [9.696, 1.158, 8.504], [5.078, 9.391, 5.522], [9.815, 4.594, 12.527], [6.332, 4.34, 11.911], [1.77, 10.483, 6.183], [5.759, 2.565, 7.972], [6.355, 8.935, 20.755], [4.298, 2.442, 26.128], [0.298, 9.446, 24.54], [9.6, 1.876, 17.949], [1.357, 4.191, 22.993], [7.705, 4.241, 21.156], [6.964, 7.692, 25.026], [6.731, 7.747, 22.918], [4.301, 5.94, 26.127], [3.155, 0.692, 26.55], [3.907, 0.734, 19.199], [5.597, 7.69, 26.498], [3.948, 7.873, 19.223], [0.3, 5.944, 24.54], [5.549, 9.444, 24.542], [8.858, 9.429, 20.986], [0.345, 4.192, 26.495], [8.074, 2.442, 24.737], [8.077, 5.942, 24.735], [2.638, 7.925, 21.18], [4.124, 7.716, 22.632], [0.736, 7.003, 20.196], [6.539, 3.879, 15.207], [5.108, 5.946, 22.484], [1.662, 3.232, 17.944], [8.527, 7.565, 19.122], [8.405, 4.192, 26.548], [0.13, 3.105, 19.254], [5.546, 2.443, 24.541], [3.156, 7.693, 26.549], [10.004, 0.695, 15.31], [3.444, 5.987, 20.774], [0.295, 2.441, 24.537], [9.55, 2.441, 26.124], [3.154, 4.193, 26.553], [1.532, 0.801, 22.863], [5.596, 4.191, 26.497], [9.553, 9.441, 26.128], [3.902, 9.576, 21.028], [9.549, 5.941, 26.125], [0.348, 0.693, 26.497], [5.451, 2.492, 19.321], [1.713, 4.192, 25.024], [2.826, 9.443, 24.738], [0.057, 5.688, 22.346], [5.549, 5.942, 24.54], [6.44, 2.395, 21.359], [9.0, 2.52, 20.68], [4.25, 0.861, 22.701], [8.407, 0.694, 26.552], [4.3, 9.442, 26.127], [6.963, 0.692, 25.026], [6.528, 4.268, 22.887], [7.907, 0.771, 21.147], [5.338, 9.458, 22.508], [4.046, 4.27, 22.84], [2.824, 2.443, 24.739], [2.827, 5.941, 24.738], [5.137, 9.72, 19.233], [5.596, 0.694, 26.499], [1.713, 0.691, 25.023], [10.498, 9.551, 22.39], [9.86, 5.088, 18.449], [8.075, 9.442, 24.744], [1.715, 7.692, 25.024], [0.93, 10.285, 17.456], [8.406, 7.689, 26.551], [0.347, 7.693, 26.496], [6.962, 4.192, 25.024], [9.243, 4.145, 22.733], [2.759, 0.838, 21.094], [0.132, 2.616, 22.336], [5.676, 7.591, 16.392], [4.65, 7.682, 15.076], [3.461, 4.303, 15.936], [5.302, 2.34, 17.32], [1.435, 7.579, 22.777], [1.984, 3.507, 16.172], [10.05, 6.759, 18.881], [6.458, 6.082, 21.005], [5.988, 2.343, 15.651], [0.417, 4.343, 20.772], [6.945, 3.792, 19.372], [3.955, 2.578, 20.888], [1.402, 9.565, 20.937], [1.107, 1.878, 20.513], [6.58, 0.696, 19.456], [7.284, 1.258, 15.631], [8.744, 9.711, 17.27], [5.611, 9.107, 17.318], [7.926, 7.644, 21.337], [9.384, 7.68, 22.595], [8.904, 5.95, 20.953], [0.179, 7.499, 17.537], [9.507, 0.822, 22.508], [7.232, 7.292, 15.872], [2.04, 2.023, 15.392], [4.405, 4.379, 18.996], [5.144, 6.317, 17.512], [2.324, 5.9, 18.143], [6.863, 0.336, 22.819], [4.971, 2.696, 22.572], [4.832, 1.817, 14.542], [9.925, 0.385, 16.961], [7.332, 5.448, 12.623], [3.785, 5.995, 18.925]]}, "structure_after_r2SCAN": {"cell_angstrom": [10.5, 10.5, 32.0], "elements": "Si O Si O O Si Si O Si O O O O Si O Si O O O O Si O Si O O Si Si Si O O O O Si O O Si O O O Si O O O Si O Si O O O O O O O Si Si O O O O O O O Si Si Si O Si O O Si O O O Hf O O O Hf Hf O Hf O O O O O O O O O O Hf O O O Hf O O O Hf O O O O O Hf O O O Hf O Hf O Hf Hf O Hf O O O O O Hf Hf O Hf Hf O O O Hf O Hf Hf O O Hf O O O Hf O Hf Hf Tc O O O O Tc Tc O Tc O O O O O O O O O Nb O O O O O O O O O O Nb O Tc O Tc", "tags": "0000110001101111111110100001111010101101010011010100110011100000000011001221112122121221222111111121221122212212212212111222111122122112212221111111111111111111111111111111111111", "positions_angstrom": [[4.75, 7.036, 8.795], [2.42, 5.132, 6.049], [0.911, 1.338, 6.314], [9.968, 1.146, 5.545], [8.308, 0.656, 12.136], [7.34, 5.636, 9.452], [4.015, 5.354, 6.426], [6.361, 6.863, 9.005], [9.177, 10.267, 5.978], [10.27, 8.104, 10.054], [5.651, 0.574, 11.969], [8.077, 5.046, 8.147], [1.971, 3.841, 12.638], [4.247, 0.679, 11.158], [6.372, 4.626, 10.293], [0.139, 8.218, 11.647], [3.109, 4.464, 10.39], [9.639, 7.196, 12.457], [4.534, 0.756, 9.557], [2.151, 8.825, 9.417], [1.742, 4.679, 9.545], [4.184, 5.686, 8.035], [2.928, 8.453, 10.784], [8.884, 2.545, 8.259], [4.571, 6.675, 5.638], [6.017, 2.934, 6.401], [1.333, 4.062, 6.642], [6.997, 1.357, 11.541], [1.751, 7.824, 11.766], [0.215, 3.317, 15.195], [3.457, 9.809, 11.483], [9.097, 10.41, 7.618], [0.473, 3.581, 11.994], [2.568, 8.235, 5.657], [3.497, 2.054, 11.558], [8.727, 3.839, 7.286], [-0.006, 9.766, 12.123], [7.035, 1.305, 9.908], [7.56, 3.459, 6.197], [8.843, 5.81, 12.053], [10.188, 4.301, 6.649], [6.952, 2.866, 12.124], [1.618, 2.688, 5.808], [0.97, 7.788, 9.01], [1.413, 6.235, 9.221], [9.848, 0.676, 11.644], [4.386, 8.223, 7.734], [0.088, 2.013, 12.206], [6.209, 0.022, 7.653], [9.855, 0.746, 10.034], [0.701, 8.116, 7.475], [10.209, 9.089, 5.457], [0.57, 3.959, 10.413], [3.367, 3.66, 11.781], [6.171, 10.5, 6.023], [0.667, 1.459, 7.913], [8.56, 5.983, 10.463], [4.758, 4.292, 12.384], [4.102, 7.421, 10.265], [5.818, 1.536, 5.562], [7.659, 10.104, 5.447], [1.819, 3.884, 8.164], [4.148, 8.184, 6.112], [5.887, 1.155, 8.763], [1.2, 8.951, 6.171], [4.926, 4.071, 6.009], [9.696, 1.158, 8.504], [5.078, 9.391, 5.522], [9.813, 4.586, 12.526], [6.325, 4.34, 11.896], [1.77, 10.483, 6.183], [5.759, 2.565, 7.972], [5.719, 8.026, 20.588], [3.664, 1.554, 25.959], [-0.337, 8.558, 24.37], [8.873, 1.079, 17.841], [0.727, 3.306, 22.824], [7.08, 3.369, 20.984], [6.33, 6.804, 24.856], [6.083, 6.851, 22.753], [3.666, 5.053, 25.958], [2.52, -0.195, 26.381], [3.337, -0.165, 18.969], [4.963, 6.803, 26.328], [3.301, 6.934, 19.06], [-0.334, 5.056, 24.37], [4.914, 8.557, 24.372], [8.234, 8.554, 20.827], [-0.289, 3.304, 26.325], [7.44, 1.554, 24.567], [7.442, 5.054, 24.565], [1.992, 7.068, 20.978], [3.478, 6.834, 22.422], [0.118, 6.197, 19.896], [5.826, 3.941, 15.612], [4.483, 5.074, 22.337], [1.011, 2.323, 17.749], [7.879, 6.721, 18.982], [7.77, 3.304, 26.378], [-0.49, 2.26, 19.091], [4.911, 1.555, 24.372], [2.522, 6.805, 26.38], [9.553, -0.191, 15.346], [2.769, 5.054, 20.615], [-0.34, 1.553, 24.368], [8.915, 1.553, 25.955], [2.519, 3.305, 26.383], [0.914, -0.075, 22.682], [4.961, 3.303, 26.328], [8.918, 8.553, 25.959], [3.28, 8.701, 20.817], [8.915, 5.053, 25.956], [-0.286, -0.195, 26.327], [4.877, 1.561, 19.123], [1.079, 3.304, 24.854], [2.192, 8.555, 24.568], [-0.593, 4.796, 22.198], [4.914, 5.054, 24.371], [5.858, 1.508, 21.192], [8.396, 1.662, 20.517], [3.616, -0.021, 22.516], [7.772, -0.194, 26.383], [3.666, 8.555, 25.957], [6.329, -0.196, 24.857], [5.889, 3.382, 22.707], [7.31, -0.09, 20.996], [4.697, 8.578, 22.329], [3.426, 3.371, 22.668], [2.189, 1.555, 24.57], [2.193, 5.053, 24.568], [4.541, 8.804, 19.031], [4.962, -0.194, 26.33], [1.078, -0.196, 24.853], [9.863, 8.668, 22.224], [9.218, 4.222, 18.291], [7.441, 8.555, 24.574], [1.08, 6.804, 24.854], [-0.009, 9.294, 17.732], [7.772, 6.802, 26.382], [-0.287, 6.806, 26.326], [6.328, 3.304, 24.854], [8.603, 3.263, 22.575], [2.142, -0.036, 20.904], [-0.479, 1.737, 22.161], [5.408, 6.45, 16.363], [4.75, 6.543, 14.837], [2.884, 3.489, 15.911], [4.839, 1.61, 17.106], [0.787, 6.692, 22.567], [1.475, 2.541, 15.999], [9.392, 5.915, 18.641], [5.811, 5.202, 20.84], [5.543, 2.252, 15.57], [-0.212, 3.499, 20.613], [6.296, 2.934, 19.213], [3.372, 1.689, 20.699], [0.779, 8.697, 20.778], [0.504, 1.027, 20.346], [5.979, -0.222, 19.292], [7.001, 1.454, 15.336], [7.82, 9.027, 17.078], [5.066, 7.989, 17.178], [7.299, 6.768, 21.171], [8.731, 6.816, 22.46], [8.28, 5.091, 20.79], [-0.554, 6.6, 17.238], [8.883, -0.054, 22.346], [7.064, 6.281, 16.264], [1.77, 1.048, 15.295], [3.652, 3.404, 18.817], [4.593, 5.35, 17.54], [1.727, 5.019, 17.99], [6.229, -0.554, 22.644], [4.367, 1.813, 22.392], [4.529, 1.854, 14.298], [9.177, -0.466, 16.957], [7.329, 5.43, 12.636], [3.162, 5.052, 18.817]]}, "run_times": ["melt and quench of 2 cells with the learned potential PET-MAD, 64 runs (178 atoms): 2,289 to 5,426 s each on 4 vCPUs (AMD EPYC, Intel Xeon).", "r²SCAN relaxation, 127 runs (178 atoms): 216 to 880 s each on 16 vCPUs (AMD EPYC, Intel Xeon).", "HSE06 single point, 4 runs (178 atoms): 954 to 1,669 s each on 16 vCPUs (AMD EPYC, Intel Xeon)."]}